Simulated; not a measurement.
{"formula": "NbO(PO4)", "space_group": "Pna2_1", "property": "pair of antisites", "of": {"defect": "O and P on each other's sites", "charge": 0}, "method": {"name": "r²SCAN supercell, relaxed in a fixed cell", "program": "dft", "known_error": "It wasn't checked against measurement; in our tests larger cells changed it by up to 0.52 eV, and may change it by more where the two atoms aren't neighbours or leave their sites."}, "notes": ["Only the neutral defect was calculated, though in a crystal with a gap a charged one may cost less.", "An element's sites are numbered in the order in which the structure lists them.", "The remaining notes are on the crystal's structure and ground state.", "The gap in r²SCAN is typically 20 to 30% too narrow, by our tests."], "caution": "Some of these results are doubtful; see the notes after them.", "values": {"energy_to_exchange_two_nearby_atoms_eV": null}, "structure": {"cell": {"a": 11.329, "b": 6.703, "c": 5.35}, "sites": [["Nb", "4a", 0.0624, 0.1676, 0], ["P", "4a", 0.154, 0.4716, 0.4895], ["O", "4a", 0.005, 0.017, 0.2723], ["O", "4a", 0.082, 0.6652, 0.5008], ["O", "4a", 0.1221, 0.3363, 0.7078], ["O", "4a", 0.1329, 0.3696, 0.2394], ["O", "4a", 0.2147, 0.0272, 0.0063]], "relaxed_in": "r²SCAN", "starting_structure": "a calculated one from the Materials Project"}, "ground_state": {"method": "r²SCAN", "program": "dft", "energy_above_hull_meV_per_atom": 0, "magnetic_order": "none"}, "notes_on_the_results": {"notes": ["Those differ slightly, which adds to the error of any difference between the runs, and can by itself fail a check.", "Its energy isn't settled. A pair that lies 0.61 eV above the cheapest fails a check. Of the 53 atoms over 5.0 Å away, it moves 2 by more than the 0.5 Å that is allowed. The largest such move is O's 0.59 Å, so the supercell may be too small for it, or the crystal unstable. In a supercell of 112 atoms that repeats every 12.6 Å, the calculation gave 10.83 eV for the exchange of O5–P (4.00 Å). A lone swap's energy in this crystal may be very different, so nothing here counts as a value. A learned potential (PET-OMat) finds the crystal itself ready to distort, which may be its own error, so DFT started from the undistorted crystal. Other minima weren't looked for, and one may be lower. O3–P (1.52 Å), O4–P (1.52 Å), O2–P (1.53 Å), O5–P (1.54 Å) and O1–P (3.67 Å) don't count, since on relaxing one of the two atoms goes back to its own site. But the exchange of O3–P (1.52 Å) then leaves another defect, with an atom of O 0.9 Å from the nearest O site. That takes only about 6.0 eV, on the relaxation's k-points and with no further check, so the crystal may disorder more easily than its swap suggests."]}, "run_times": {"this_property": ["The learned potential PET-OMat, relaxations of a supercell with an antisite pair, 2 runs (112 atoms): 2.9 min (10 defect positions) and 3.7 min (9 defect positions) on 16 vCPUs.", "r²SCAN relaxation in a fixed cell, 24 runs (112 atoms, 4 k-points): from 61 s (20 steps) to 7.6 min (36 steps) on 16 vCPUs, summing to 81 min.", "r²SCAN single point, 41 runs (112 atoms): from 20 s to 3.0 min (both of those: 4 k-points, spin-polarised) on 16 vCPUs, summing to 39 min.", "r²SCAN single point, 2 runs (28 atoms): 25 s (16 k-points) and 62 s (64 k-points) on 4 vCPUs (Intel Xeon).", "r²SCAN single point, 2 runs (112 atoms, 4 k-points, spin-polarised): 2.3 to 3.1 min each on 16 vCPUs (AMD EPYC).", "Together these used 36 vCPU-hours.", "Its runs, timed or not, include those on the perfect crystal."]}}